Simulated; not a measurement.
{"material": "TiNi₂Ga on 6H-SiC(000-1)", "family": "contacts to silicon carbide", "design": {"semiconductor": "6H-SiC", "face": "(000-1)", "contact": "TiNi2Ga"}, "name": "TiNi₂Ga on 6H-SiC(000-1)", "semiconductor": "6H-SiC", "semiconductor_face": "(000-1)", "contact": "TiNi2Ga", "contact_structure": "relaxed from COD 1522461", "contact_space_group": "Fm-3m", "spin": "none, so any magnetic order is left out", "terminating_element": null, "segregated_element": null, "method": "Periodic cells of alternating semiconductor and contact, each with two interfaces and its own orientation of the contact, which takes the strain. The learned potential PET-MAD chose each cell's endings and arrangement. Our DFT code then relaxed all but the semiconductor's middle in r²SCAN (PAW, 480 eV). A barrier joins r²SCAN's Fermi level to the bulk's HSE06 band edges through the electrostatic potential in that middle, with spin–orbit coupling in the valence edge. It is the named face's, and the interface energy is the mean of that face's and the opposite one's. The interface energy is against the bulk semiconductor and the strained contact, whose strain energy is the learned potential's, at the chemical potentials given, which are in the middle of any range that is left free, and against the pure element for any added atoms. That with no reservoir has each cell at the potentials that favour it least, of those that the two crystals allow. A relaxation has settled once its forces are under 0.12 eV/Å and the next step promises under 0.03 eV, or once they are under 0.35 eV/Å and two steps have gained under 0.03 eV.", "check_against_measurements": {"summary": "This method failed its comparison with measurements on such contacts. Against 8 published barriers of cleanly laid or reacted contacts on bare 6H-SiC, it was 0.39 eV off (root mean square), and 0.18 eV too high on average. Seven more, on oxygen-covered 3C-SiC, were 0.71 eV too low. Over all 15, the difference between two contacts was 0.51 eV off, which is worse than the 0.41 eV of predicting none, and had the right sign in only 12 of 23 pairs that differ by 0.2 eV or more. Most compounds, and interface energies, are unchecked. The calculated gaps are 0.11 to 0.14 eV under the measured ones in Hara's thesis (Kyoto University). So these values are this method's, and aren't known to be a real contact's.", "properties": {}}, "notes": ["with one cell, the barrier is that of the arrangement found, and another search could give a different one", "on this polar face the barrier is rough, as the potential's slope in the semiconductor's middle is followed in a straight line to the face", "every interface is clean and at 0 K; the search lets the outer 3 to 4 Å of each crystal mix, which for a reactive metal can take up most or all of the contact, as that may be only 11 Å thick", "the search is short and can miss the lowest arrangement, and the barriers have no image lowering or band bending", "the k-mesh is shifted to leave out the zone's centre, so states at a band's very edge aren't sampled; a negative barrier means that the Fermi level lies in the band, and its size is rough", "VASP supplied the band edges' small steps from the k-mesh to the true extrema, and the spin–orbit shift", "the search could add or remove outer atoms, so the element that meets the contact needn't be the one that usually ends this face"], "electron_barrier_eV": 1.22, "hole_barrier_eV": 1.69, "hse06_band_gap_eV": 2.91, "interface_energy_J_per_m2": 1.79, "interface_energy_with_no_reservoir_J_per_m2": 2.56, "values_are": "means over the cells", "cells_without_a_result": 0, "barrier_standard_error_eV": 0.27, "barrier_standard_error_is": "from the 0.27 eV by which such a contact's cells usually scatter", "chemical_potentials_against_the_elements_eV": {"Si": -0.36, "C": -0.36, "Ti": -0.75, "Ni": -0.37, "Ga": -0.75}, "cells": [{"contact_face": "(111)", "contact_strains_percent": [-1.3, -1.3], "area_angstrom2": 57.4, "formula": "C56Ga16Ni36Si63Ti16", "electron_barrier_eV": 1.22, "hole_barrier_eV": 1.69, "interface_energy_J_per_m2": 1.79, "rough_electron_barrier_at_the_opposite_face_eV": 0.75, "k_mesh": [4, 4, 1], "largest_force_eV_per_angstrom": 0.113, "relaxation_settled": true, "thickest_mixed_layer_angstrom": 0.0, "contact_atoms": 68, "contact_atoms_over_3.6_angstrom_from_the_semiconductors": 44, "structure_from_the_learned_potential": {"lattice_angstrom": [[6.153, 5.329, 0.0], [-7.692, 2.664, 0.0], [-3.914, -2.202, 36.56]], "species": ["Ti", "Ti", "Ti", "Ti", "Ni", "Ni", "Ga", "Ga", "Ga", "Ga", "Ni", "Ni", "Ni", "Ni", "Ni", "Ni", "Si", "Si", "Si", "Si", "Si", "Si", "Si", "C", "C", "C", "C", "C", "C", "C", "Si", "Si", "Si", "Si", "Si", "Si", "Si", "C", "C", "C", "C", "C", "C", "C", "Si", "Si", "Si", "Si", "Si", "Si", "Si", "C", "C", "C", "C", "C", "C", "C", "Si", "Si", "Si", "Si", "Si", "Si", "Si", "C", "C", "C", "C", "C", "C", "C", "Si", "Si", "Si", "Si", "Si", "Si", "Si", "C", "C", "C", "C", "C", "C", "C", "Si", "Si", "Si", "Si", "Si", "Si", "Si", "C", "C", "C", "C", "C", "C", "C", "Si", "Si", "Si", "Si", "Si", "Si", "Si", "C", "C", "C", "C", "C", "C", "C", "Si", "Si", "Si", "Si", "Si", "Si", "Si", "C", "C", "C", "C", "C", "C", "C", "Si", "Si", "Si", "Si", "Si", "Si", "Si", "Ni", "Ni", "Ni", "Ni", "Ti", "Ti", "Ti", "Ti", "Ni", "Ni", "Ni", "Ni", "Ga", "Ga", "Ga", "Ga", "Ni", "Ni", "Ni", "Ni", "Ti", "Ti", "Ti", "Ti", "Ni", "Ni", "Ni", "Ni", "Ga", "Ga", "Ga", "Ga", "Ni", "Ni", "Ni", "Ni", "Ti", "Ti", "Ti", "Ti", "Ni", "Ni", "Ni", "Ni", "Ga", "Ga", "Ga", "Ga", "Ni", "Ni", "Ni", "Ni"], "cartesian_positions_angstrom": [[3.188, 5.431, -14.548], [-3.83, 3.853, -14.539], [-0.717, 6.744, -14.476], [0.041, 2.542, -14.455], [-3.121, 6.14, -13.759], [0.88, 4.873, -13.758], [-1.504, 4.392, -13.151], [2.383, 2.949, -12.887], [-0.724, 0.397, -12.962], [-4.65, 1.77, -12.923], [-2.249, 2.121, -12.81], [3.047, 5.202, -12.179], [-3.642, 3.904, -12.084], [-6.226, 3.472, -11.997], [0.15, 3.161, -11.958], [-1.383, 6.444, -11.904], [-3.032, 1.731, -10.523], [-1.54, 4.44, -10.48], [1.605, 4.457, -10.436], [4.535, 4.468, -10.411], [0.044, 7.128, -10.327], [-0.011, 1.706, -10.318], [-4.685, 4.476, -10.278], [-3.078, 3.542, -9.855], [0.01, 3.562, -9.828], [-1.557, 6.217, -9.81], [1.56, 6.229, -9.78], [-1.54, 0.883, -9.717], [3.062, 3.548, -9.68], [-6.165, 3.545, -9.671], [-3.076, 3.553, -7.909], [0.006, 3.557, -7.904], [-1.545, 6.218, -7.896], [1.551, 6.221, -7.879], [-1.543, 0.887, -7.847], [3.074, 3.558, -7.819], [-6.16, 3.548, -7.803], [0.001, 5.333, -7.284], [-1.535, 2.676, -7.275], [-3.07, 5.322, -7.263], [-4.602, 2.666, -7.254], [1.527, 2.67, -7.236], [-1.546, 7.981, -7.238], [3.074, 5.336, -7.23], [-4.606, 2.664, -5.349], [-3.071, 5.324, -5.353], [-1.536, 2.672, -5.36], [0.0, 5.331, -5.363], [-0.003, -0.006, -5.341], [1.533, 2.669, -5.339], [3.076, 5.333, -5.34], [-6.152, 3.551, -4.725], [3.08, 3.551, -4.724], [-3.073, 3.552, -4.723], [-1.537, 6.213, -4.723], [-1.537, 0.894, -4.724], [-0.002, 3.558, -4.724], [1.535, 6.217, -4.724], [-6.153, 3.553, -2.831], [3.077, 3.553, -2.831], [-3.077, 3.553, -2.831], [-1.538, 6.217, -2.831], [-1.538, 0.888, -2.831], [0.0, 3.553, -2.831], [1.538, 6.217, -2.831], [0.0, 1.776, -2.204], [1.538, 4.441, -2.204], [-4.615, 4.441, -2.204], [4.615, 4.441, -2.204], [-3.077, 1.776, -2.204], [-1.538, 4.441, -2.204], [0.0, 7.105, -2.204], [0.0, 1.776, -0.317], [1.538, 4.441, -0.317], [-4.615, 4.441, -0.317], [4.615, 4.441, -0.317], [-3.077, 1.776, -0.317], [-1.538, 4.441, -0.317], [0.0, 7.105, -0.317], [-4.615, 2.664, 0.307], [-3.077, 5.329, 0.307], [-1.538, 2.664, 0.307], [0.0, 5.329, 0.307], [0.0, 0.0, 0.307], [1.538, 2.664, 0.307], [3.077, 5.329, 0.307], [-4.615, 2.664, 2.2], [-3.077, 5.329, 2.2], [-1.538, 2.664, 2.2], [0.0, 5.329, 2.2], [0.0, 0.0, 2.2], [1.538, 2.664, 2.2], [3.077, 5.329, 2.2], [0.0, 1.776, 2.831], [1.538, 4.441, 2.831], [-4.615, 4.441, 2.831], [4.615, 4.441, 2.831], [-3.077, 1.776, 2.831], [-1.538, 4.441, 2.831], [0.0, 7.105, 2.831], [-0.008, 1.785, 4.72], [1.528, 4.439, 4.724], [-4.615, 4.438, 4.692], [4.628, 4.44, 4.72], [-3.082, 1.762, 4.72], [-1.534, 4.448, 4.724], [0.005, 7.095, 4.724], [-6.156, 3.551, 5.306], [3.078, 3.552, 5.305], [-3.076, 3.548, 5.306], [-1.525, 6.221, 5.392], [-1.538, 0.886, 5.358], [-0.012, 3.56, 5.391], [1.536, 6.2, 5.392], [3.081, 3.551, 7.162], [-3.079, 3.544, 7.163], [-6.157, 3.553, 7.163], [-1.539, 0.884, 7.248], [-0.025, 3.561, 7.311], [1.541, 6.187, 7.312], [-1.516, 6.229, 7.312], [1.56, 2.662, 7.779], [-3.088, 5.306, 7.78], [-4.627, 2.679, 7.782], [-1.588, 2.654, 7.882], [0.018, 0.043, 7.882], [3.107, 5.286, 7.881], [0.0, 5.326, 8.025], [-3.31, 5.392, 9.631], [1.595, 2.427, 9.632], [-4.44, 2.83, 9.633], [0.233, 0.472, 9.747], [-2.066, 2.625, 9.748], [3.374, 4.888, 9.748], [0.002, 5.326, 10.031], [-1.926, 4.501, 11.058], [-5.905, 2.079, 11.06], [1.681, 4.069, 11.06], [-1.537, 0.886, 11.097], [-0.322, 2.89, 11.693], [-1.951, 6.826, 11.695], [2.273, 6.268, 11.694], [-4.614, 4.441, 11.798], [0.0, 5.329, 12.644], [0.697, 0.989, 12.685], [-2.74, 2.771, 12.686], [3.586, 4.232, 12.688], [-5.296, 2.256, 13.54], [-2.381, 4.939, 13.544], [1.53, 3.46, 13.541], [-1.538, 0.887, 13.613], [-4.613, 4.441, 14.453], [-0.735, 3.156, 14.301], [-1.511, 7.055, 14.299], [2.252, 5.774, 14.311], [0.75, 1.299, 15.193], [-3.038, 2.665, 15.192], [3.827, 4.028, 15.197], [-0.001, 5.328, 15.183], [-2.324, 4.916, 16.058], [1.519, 3.522, 16.049], [-5.341, 2.217, 16.046], [-1.544, 0.89, 16.166], [-4.615, 4.442, 16.942], [-0.777, 3.126, 16.891], [-1.515, 7.107, 16.878], [2.297, 5.751, 16.904], [0.739, 1.343, 17.73], [-3.067, 2.647, 17.722], [3.88, 4.017, 17.744], [-0.012, 5.329, 17.74], [-1.548, 0.891, 18.628], [-5.375, 2.225, 18.575], [1.548, 3.55, 18.574], [-2.317, 4.883, 18.591], [-4.605, 4.426, 19.545], [-0.761, 3.126, 19.482], [-1.523, 7.124, 19.424], [2.287, 5.758, 19.513], [0.757, 1.324, 20.301], [-3.066, 2.611, 20.309], [3.866, 4.018, 20.324], [-0.013, 5.358, 20.311], [-1.501, 0.902, 21.213], [-5.366, 2.259, 21.03], [1.546, 3.548, 21.024], [-2.37, 4.817, 21.086]]}, "structure_relaxed_in_r2scan": {"lattice_angstrom": [[6.153, 5.329, 0.0], [-7.692, 2.664, 0.0], [-3.876, -2.179, 36.572]], "species": ["Ti", "Ti", "Ti", "Ti", "Ni", "Ni", "Ga", "Ga", "Ga", "Ga", "Ni", "Ni", "Ni", "Ni", "Ni", "Ni", "Si", "Si", "Si", "Si", "Si", "Si", "Si", "C", "C", "C", "C", "C", "C", "C", "Si", "Si", "Si", "Si", "Si", "Si", "Si", "C", "C", "C", "C", "C", "C", "C", "Si", "Si", "Si", "Si", "Si", "Si", "Si", "C", "C", "C", "C", "C", "C", "C", "Si", "Si", "Si", "Si", "Si", "Si", "Si", "C", "C", "C", "C", "C", "C", "C", "Si", "Si", "Si", "Si", "Si", "Si", "Si", "C", "C", "C", "C", "C", "C", "C", "Si", "Si", "Si", "Si", "Si", "Si", "Si", "C", "C", "C", "C", "C", "C", "C", "Si", "Si", "Si", "Si", "Si", "Si", "Si", "C", "C", "C", "C", "C", "C", "C", "Si", "Si", "Si", "Si", "Si", "Si", "Si", "C", "C", "C", "C", "C", "C", "C", "Si", "Si", "Si", "Si", "Si", "Si", "Si", "Ni", "Ni", "Ni", "Ni", "Ti", "Ti", "Ti", "Ti", "Ni", "Ni", "Ni", "Ni", "Ga", "Ga", "Ga", "Ga", "Ni", "Ni", "Ni", "Ni", "Ti", "Ti", "Ti", "Ti", "Ni", "Ni", "Ni", "Ni", "Ga", "Ga", "Ga", "Ga", "Ni", "Ni", "Ni", "Ni", "Ti", "Ti", "Ti", "Ti", "Ni", "Ni", "Ni", "Ni", "Ga", "Ga", "Ga", "Ga", "Ni", "Ni", "Ni", "Ni"], "cartesian_positions_angstrom": [[3.169, 5.399, -14.553], [-3.83, 3.87, -14.55], [-0.717, 6.7, -14.482], [0.02, 2.549, -14.437], [-3.123, 6.157, -13.791], [0.891, 4.878, -13.739], [-1.51, 4.387, -13.118], [2.37, 2.942, -12.914], [-0.734, 0.391, -12.955], [-4.647, 1.775, -12.939], [-2.271, 2.115, -12.812], [3.038, 5.193, -12.183], [-3.687, 3.896, -12.122], [-6.24, 3.453, -11.984], [0.165, 3.175, -11.934], [-1.458, 6.43, -11.858], [-3.021, 1.749, -10.547], [-1.534, 4.443, -10.457], [1.613, 4.444, -10.456], [4.529, 4.48, -10.43], [0.047, 7.123, -10.338], [-0.009, 1.704, -10.321], [-4.667, 4.477, -10.283], [-3.065, 3.542, -9.833], [0.015, 3.566, -9.815], [-1.553, 6.222, -9.793], [1.571, 6.226, -9.794], [-1.54, 0.888, -9.712], [3.069, 3.544, -9.677], [-6.153, 3.547, -9.671], [-3.071, 3.553, -7.908], [0.009, 3.557, -7.908], [-1.544, 6.22, -7.901], [1.554, 6.219, -7.895], [-1.539, 0.89, -7.854], [3.078, 3.554, -7.827], [-6.155, 3.548, -7.812], [0.004, 5.333, -7.279], [-1.532, 2.676, -7.263], [-3.067, 5.322, -7.251], [-4.6, 2.664, -7.25], [1.529, 2.668, -7.23], [-1.542, 7.984, -7.232], [3.076, 5.334, -7.229], [-4.605, 2.664, -5.353], [-3.07, 5.325, -5.355], [-1.535, 2.672, -5.36], [0.001, 5.33, -5.367], [-0.002, -0.008, -5.345], [1.533, 2.669, -5.343], [3.076, 5.333, -5.346], [-6.151, 3.551, -4.722], [3.08, 3.552, -4.721], [-3.073, 3.552, -4.72], [-1.535, 6.213, -4.72], [-1.537, 0.893, -4.721], [-0.001, 3.558, -4.721], [1.536, 6.218, -4.721], [-6.153, 3.553, -2.831], [3.077, 3.553, -2.831], [-3.077, 3.553, -2.831], [-1.538, 6.217, -2.831], [-1.538, 0.888, -2.831], [0.0, 3.553, -2.831], [1.538, 6.217, -2.831], [0.0, 1.776, -2.204], [1.538, 4.441, -2.204], [-4.615, 4.441, -2.204], [4.615, 4.441, -2.204], [-3.077, 1.776, -2.204], [-1.538, 4.441, -2.204], [0.0, 7.105, -2.204], [0.0, 1.776, -0.317], [1.538, 4.441, -0.317], [-4.615, 4.441, -0.317], [4.615, 4.441, -0.317], [-3.077, 1.776, -0.317], [-1.538, 4.441, -0.317], [0.0, 7.105, -0.317], [-4.615, 2.664, 0.307], [-3.077, 5.329, 0.307], [-1.538, 2.664, 0.307], [0.0, 5.329, 0.307], [0.0, 0.0, 0.307], [1.538, 2.664, 0.307], [3.077, 5.329, 0.307], [-4.615, 2.664, 2.2], [-3.077, 5.329, 2.2], [-1.538, 2.664, 2.2], [0.0, 5.329, 2.2], [0.0, 0.0, 2.2], [1.538, 2.664, 2.2], [3.077, 5.329, 2.2], [0.0, 1.776, 2.831], [1.538, 4.441, 2.831], [-4.615, 4.441, 2.831], [4.615, 4.441, 2.831], [-3.077, 1.776, 2.831], [-1.538, 4.441, 2.831], [0.0, 7.105, 2.831], [-0.006, 1.786, 4.725], [1.529, 4.44, 4.729], [-4.615, 4.44, 4.7], [4.628, 4.442, 4.726], [-3.082, 1.765, 4.725], [-1.533, 4.449, 4.731], [0.003, 7.096, 4.73], [-6.155, 3.552, 5.304], [3.079, 3.554, 5.303], [-3.077, 3.55, 5.305], [-1.527, 6.221, 5.392], [-1.538, 0.888, 5.347], [-0.01, 3.56, 5.387], [1.536, 6.202, 5.385], [3.085, 3.557, 7.166], [-3.08, 3.546, 7.169], [-6.159, 3.557, 7.167], [-1.535, 0.889, 7.242], [-0.026, 3.565, 7.318], [1.542, 6.187, 7.314], [-1.516, 6.234, 7.326], [1.562, 2.665, 7.779], [-3.092, 5.31, 7.791], [-4.627, 2.68, 7.781], [-1.592, 2.653, 7.877], [0.018, 0.054, 7.883], [3.117, 5.292, 7.874], [0.003, 5.327, 8.032], [-3.328, 5.388, 9.639], [1.618, 2.437, 9.622], [-4.444, 2.793, 9.632], [0.233, 0.487, 9.754], [-2.074, 2.619, 9.739], [3.393, 4.927, 9.74], [0.018, 5.317, 10.041], [-1.942, 4.47, 11.051], [-5.923, 2.09, 11.063], [1.751, 4.067, 11.054], [-1.536, 0.904, 11.11], [-0.257, 2.865, 11.613], [-2.014, 6.798, 11.613], [2.277, 6.286, 11.681], [-4.625, 4.413, 11.791], [-0.026, 5.326, 12.606], [0.665, 0.983, 12.694], [-2.733, 2.763, 12.683], [3.616, 4.189, 12.754], [-5.362, 2.223, 13.533], [-2.354, 4.917, 13.531], [1.512, 3.525, 13.526], [-1.557, 0.881, 13.621], [-4.64, 4.455, 14.332], [-0.708, 3.106, 14.283], [-1.595, 7.042, 14.31], [2.254, 5.821, 14.316], [0.758, 1.3, 15.198], [-3.058, 2.689, 15.194], [3.807, 4.012, 15.236], [-0.016, 5.329, 15.155], [-2.296, 4.946, 16.076], [1.479, 3.538, 16.062], [-5.335, 2.189, 16.059], [-1.547, 0.902, 16.152], [-4.618, 4.453, 16.905], [-0.792, 3.119, 16.897], [-1.525, 7.129, 16.9], [2.31, 5.749, 16.927], [0.756, 1.362, 17.711], [-3.087, 2.675, 17.705], [3.876, 3.994, 17.798], [-0.019, 5.316, 17.666], [-1.547, 0.903, 18.642], [-5.379, 2.215, 18.584], [1.549, 3.562, 18.6], [-2.298, 4.879, 18.605], [-4.587, 4.422, 19.509], [-0.762, 3.117, 19.537], [-1.533, 7.12, 19.481], [2.312, 5.761, 19.598], [0.786, 1.328, 20.291], [-3.065, 2.636, 20.318], [3.868, 4.0, 20.353], [0.003, 5.353, 20.299], [-1.496, 0.902, 21.196], [-5.359, 2.24, 21.045], [1.562, 3.536, 21.077], [-2.332, 4.843, 21.106]]}}], "notes_on_the_results": {"notes": ["the search could add or remove atoms at the chemical potentials given, as if from a reservoir, and the interface energy includes what that gained; had the two crystals been their only source, with pure elements left over, the same cells would give 2.56 J/m², or less if those elements reacted in turn"]}, "run_times": ["structure search with the learned potential PET-MAD (187 atoms): 598 s on 16 vCPUs (Intel Xeon).", "r²SCAN relaxation in our DFT code (187 atoms): 301 s on 16 vCPUs (Intel Xeon).", "r²SCAN single point in our DFT code (187 atoms): 3,154 s on 16 vCPUs (Intel Xeon)."]}